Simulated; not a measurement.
{"material": "amorphous Si₂N₂O", "defect": "B in place of Si", "method": "These results are calculated by density functional theory, in the hybrid HSE06 unless a key names another functional. The film is modelled by 6 periodic cells, with no surface, which were chosen from 32 for a low energy, a wide gap and few dangling bonds. First the learned potential PET-MAD-S 1.6 quenched 1 from the melt at about 60 K/ps, with springs to keep hot anions from pairing; learned NEP potentials quenched 5 from the melt at about 4 K/ps and a chosen density, with springs against gas molecules, and the learned PET-MAD-S 1.6 annealed those. r²SCAN then aged each by keeping whichever of over 100 local disturbances lowered it, and r²SCAN+rVV10 relaxed it to zero stress. Plain r²SCAN then relaxed its atoms once more. Each site is a random Si atom of a cell. The film only relaxes about the defect, and isn't melted or annealed with it, so an impurity that was there during growth may be bonded otherwise. Our plane-wave PAW DFT code relaxed each charge at fixed volume and spin, first in r²SCAN (500 eV) from distorted starts and from the neighbouring charges' structures, and then in HSE06 (450 eV) from the best of those, at the k-point (¼, ¼, ¼), with Γ too for the band edges. Spin–orbit coupling and zero-point motion are left out. Charged cells have Kumagai and Oba's correction, and vertical levels that of Gake et al., both in our own code, with the film's dielectric constants from perturbation theory in r²SCAN, at Γ in one to three of its cells.", "known_error": "In our tests, mostly on vacancies, H and main-group guests in oxides and nitrides, a site's thermodynamic level in HSE06 moved by 0.05 eV in VASP at the same structures (root mean square), by 0.2 in a cell four times as large, and by 0.2 with 60% more starts, which moved a mean of six sites by 0.1. Most hardly moved, and a few by 1 eV or more. Those starts moved HSE06's vertical levels by 0.4 eV, and formation energies in both HSE06 and r²SCAN by 0.2, apart from two sites in Si₃N₄. Where we compared them, HSE06's gaps of such cells lay from about 1.5 eV under measured ones (SiO₂ and AlN) to about 1 over (Nb₂O₅), so whether a level near an edge is in a real film's gap isn't settled.", "check_against_measurements": "We found no measured level of an identified defect in an amorphous nitride. In HSE06, eleven vertical levels in amorphous oxides were 0.9 eV from measured absorption, photoemission and detrapping energies (root mean square), which misses our bar of 0.6, though an absorption also has the attraction that these leave out. The error in a change was 1.2 eV, against 2.1 for predicting none. HSE06's thermodynamic levels in two silicate glasses failed against redox potentials in melts: under 80% of pairs were in order, and changes were worse than predicting none. A melt compensates each charge and these cells don't, and the errors follow the defect's charge, by about 1 eV for each unit.", "definitions": "A level is the Fermi level at which two relaxed charges are equal in energy, whatever barrier lies between them. A vertical level keeps the atoms of its first charge, and has no attraction between electron and hole. Each method's edges are its own highest filled and lowest empty levels of the same cell with nothing added. They can be tail states, and they and the film's own traps can lie on the miscoordinated atoms that a fast quench leaves. U is the level at which a charge gains an electron less that at which it loses one. It is given only at sites where every carrier is on or beside the defect, and the spin on the B changes in both steps with no bond between anions made or broken, so its mean needn't be the difference of the mean levels. A carrier counts as spread if under about half of it lies in a sphere of 15 atoms' volume. So small a cell can't hold a shallow, hydrogen-like state. A state with no unpaired electron is spin-restricted. Each method has its own state of each charge, which is the lowest that it found, except that one with a spread carrier has to be 0.7 eV lower to count, and one with a carrier trapped elsewhere 0.5 eV. Charges that weren't tried can be lower, as the film itself can trap further carriers. A bond is any contact within 0.45 Å of the covalent radii's sum that no third atom bridges at over 80°. Formation energies have the Fermi level at the method's own valence edge, and exchange atoms with α-rhombohedral B and Si. They leave out what the glass itself gained, where undoing the defect shows a gain. If the B held all the change, its formal valence would be the charge plus 4.", "charges_tried": ["0", "−1"], "sites": 6, "levels": [{"charges": "0/−1", "above_valence_edge_in_hse06_ev": {"mean": 1.19, "standard_deviation": 0.43, "sites": 6}, "below_conduction_edge_in_hse06_ev": {"mean": 3.49, "standard_deviation": 0.29, "sites": 6}, "above_valence_edge_by_site_in_hse06_ev": [1.81, 1.35, 0.73, 1.2, 0.69, 1.38], "above_valence_edge_where_all_carriers_are_on_or_beside_the_defect_in_hse06_ev": {"mean": 1.2, "sites": 1}, "above_valence_edge_in_r2scan_ev": {"mean": 0.54, "standard_deviation": 0.41, "sites": 6}, "notes_on_hse06": ["At 5 of the 6 sites a carrier lies mainly on the film's atoms beyond the defect's first neighbours at charge 0, in a trap that the film has anyway or that the defect made.", "At 1 of the 6 sites the spin changes on the atoms beside the B, and hardly on the B itself."]}], "vertical_levels": [{"from_charge": "0", "to_charge": "−1", "above_valence_edge_in_hse06_ev": {"mean": 2.43, "sites": 1}, "below_conduction_edge_in_hse06_ev": {"mean": 2.35, "sites": 1}, "above_valence_edge_by_site_in_hse06_ev": [null, null, null, 2.43, null, null], "notes_on_hse06": ["At 5 of the 6 sites there is no value, as a carrier lay away from the defect, the orbital nearest the gap wasn't the defect's, the changed state wasn't found on it, or a calculation failed. The mean leaves such sites out."]}, {"from_charge": "−1", "to_charge": "0", "above_valence_edge_in_hse06_ev": {"mean": 0.27, "sites": 1}, "below_conduction_edge_in_hse06_ev": {"mean": 4.51, "sites": 1}, "above_valence_edge_by_site_in_hse06_ev": [null, null, null, 0.27, null, null], "notes_on_hse06": ["At 5 of the 6 sites there is no value, as a carrier lay away from the defect, the orbital nearest the gap wasn't the defect's, the changed state wasn't found on it, or a calculation failed. The mean leaves such sites out."]}], "states_in_hse06": [{"charge": "0", "sites_by_where_its_carriers_lie": {"some trapped elsewhere in the film": 5, "on or beside the defect": 1}, "sites_where_it_is_the_lowest_of_the_charges_tried_somewhere_in_the_gap": 6, "sites_by_unpaired_electrons": {"1": 6}, "sites_by_element_with_most_spin": {"N": 6}, "the_guests_spin_and_bonds_are_of": "the 1 of these sites with no carrier elsewhere", "spin_on_the_added_B_where_the_state_has_unpaired_electrons": {"mean": -0.01, "sites": 1}, "bonds_of_the_added_B": {"N": {"mean_number": 3.0, "mean_length_angstrom": 1.57}, "O": {"mean_number": 1.0, "mean_length_angstrom": 1.43}}, "formation_energy_in_r2scan_ev": {"mean": 2.43, "standard_deviation": 0.29, "sites": 6}}, {"charge": "−1", "sites_where_it_is_the_lowest_of_the_charges_tried_somewhere_in_the_gap": 6, "sites_by_unpaired_electrons": {"0": 6}, "bonds_of_the_added_B": {"N": {"mean_number": 2.3, "mean_length_angstrom": 1.54}, "O": {"mean_number": 1.2, "mean_length_angstrom": 1.43}}, "formation_energy_in_r2scan_ev": {"mean": 2.97, "standard_deviation": 0.62, "sites": 6}}], "film": {"cells": 6, "atoms_in_a_cell": {"N": 44, "O": 22, "Si": 44}, "atoms_of_all_its_cells_by_number_of_bonds_in_r2scan": {"N": {"2": 3, "3": 257, "4": 4}, "O": {"2": 128, "3": 4}, "Si": {"4": 259, "5": 5}}, "density_in_r2scan_rvv10_g_per_cm3": 2.84, "static_dielectric_constant_in_r2scan": 6.31, "electronic_dielectric_constant_in_r2scan": 3.33, "gap_in_hse06_ev": 4.68, "gap_in_r2scan_ev": 3.73, "cells_found_to_trap_one_hole_stably_with_nothing_added_in_hse06": "6 of 6", "level_of_that_hole_above_valence_edge_in_hse06_ev": {"mean": 0.44, "standard_deviation": 0.3, "sites": 6}, "cells_found_to_trap_one_electron_stably_with_nothing_added_in_hse06": "6 of 6", "level_of_that_electron_above_valence_edge_in_hse06_ev": {"mean": 3.75, "standard_deviation": 0.5, "sites": 6}}, "run_times": ["a batch of r²SCAN relaxations in our DFT code, 44 runs (110 atoms): 11 to 574 s each on 16 vCPUs (AMD EPYC).", "a batch of r²SCAN single points in our DFT code, 6 runs (110 atoms): 8 to 13 s each on 16 vCPUs (AMD EPYC).", "a batch of HSE06 relaxations in our DFT code, 24 runs (110 atoms): 52 to 1,181 s each on 16 vCPUs (AMD EPYC).", "a batch of HSE06 single points in our DFT code, 7 runs (110 atoms): 23 to 268 s each on 16 vCPUs (AMD EPYC)."]}